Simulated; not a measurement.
{"formula": "Zr4InC2Bi", "space_group": "P-6m2", "property": "orbital make-up of the electronic states", "method": {"name": "r²SCAN, with Löwdin's projections of the states", "program": "our DFT code", "known_error": "In our tests on 61 crystals, our DFT code and VASP agreed within 0.05 eV on a centre and 1 point on a share nine times in ten, but another choice of orbitals often changes a share by 10 to 60% of itself, and typically moves a centre by 0.1 eV, or by 0.3 for an early metal's d and 0.7 for a metal's p."}, "notes": ["Our DFT code projects the states on free atoms' orbitals, made orthogonal by Löwdin's method, and our own script averages over energy, so counts and shares are approximate.", "A shell's centre is the mean energy of the middle 80% of its filled states, over all its element's atoms, and its marks are the means around their 10% and 90% points. Its count includes its share of the bonds, so a formally empty shell has one too.", "Energies are from the Fermi level, and states are counted down to −17 eV. A shell may have gaps between its marks, so its centre is a mean and needn't be a level. Weight in a distant band can pull a mark far out, and the centre too.", "Densities of states are of both spins, and are converged to about 5%, except beside narrow peaks and in dips. Those at the Fermi level are averaged over about 0.1 eV, so beside a steep edge they take in its tail.", "The rest of the states lies in shells that aren't named, such as most elements' outer s, or in no orbital, as between the atoms. Most metals' empty p shells aren't projected on, so their neighbours' counts and shares take in part of that weight.", "These states are calculated without spin–orbit coupling, which would split Bi 6p and In 5p."], "structure": {"cell": {"a": 3.411, "c": 14.766}, "sites": [["Zr", "2g", 0, 0, 0.3344], ["Zr", "2h", "1/3", "2/3", 0.169], ["In", "1a", 0, 0, 0], ["C", "2i", "2/3", "1/3", 0.2517], ["Bi", "1d", "1/3", "2/3", 0.5]], "relaxed_in": "r²SCAN", "starting_structure": "a calculated one from the Open Quantum Materials Database"}, "values": {"filled_shells": {"Zr 4d": {"electrons_per_atom": 2.9, "centre_eV": -2.69, "lower_mark_eV": null, "upper_mark_eV": -0.6}, "In 5s": {"electrons_per_atom": 1.2, "centre_eV": -5.26, "lower_mark_eV": -7.6, "upper_mark_eV": -2.4}, "In 5p": {"electrons_per_atom": 2.2, "centre_eV": -2.21, "lower_mark_eV": -6.1, "upper_mark_eV": -0.8}, "C 2p": {"electrons_per_atom": 3.3, "centre_eV": -3.43, "lower_mark_eV": -4.6, "upper_mark_eV": -2.6}, "Bi 6s": {"electrons_per_atom": 1.7, "centre_eV": -11.75, "lower_mark_eV": -13.4, "upper_mark_eV": -7.7}, "Bi 6p": {"electrons_per_atom": 3.4, "centre_eV": -3.64, "lower_mark_eV": null, "upper_mark_eV": -1.1}}, "states_at_the_fermi_level_per_eV_per_atom": 0.27, "mean_states_per_eV_per_atom_in_ranges_from_the_fermi_level": {"−1.5 to 0 eV": 0.47, "−0.3 to 0 eV": 0.34, "0 to 0.3 eV": 0.34, "0 to 1.5 eV": 0.49}, "shares_at_the_fermi_level_percent": {"Zr 4d": 69, "Bi 6p": 18, "In 5p": 4, "C 2p": 3, "In 5s": 1, "Bi 6s": 1, "the rest": 4}, "states_at_the_fermi_level_per_eV_per_atom_of_its_element": {"Zr 4d": 0.37, "In 5s": 0.022, "In 5p": 0.089, "C 2p": 0.037, "Bi 6s": 0.015, "Bi 6p": 0.39}}, "ground_state": {"method": "r²SCAN", "program": "our DFT code", "energy_above_hull_meV_per_atom": 17, "magnetic_order": "none"}, "notes_on_the_results": {"notes": ["Part of Zr 4d lies far down, among the s bands, which pull its lower mark down to −7.5 eV, so that isn't given as a value.", "Part of Bi 6p lies far down, among the s bands, which pull its lower mark down to −6.4 eV, so that isn't given as a value.", "Within 1.5 eV of the Fermi level the density of states, per eV and atom and averaged over about 0.1 eV, is highest (0.67) at −1.45 eV. It stays above half of that from −1.93 to −0.12 eV, which reaches beyond those 1.5 eV. Within 1.5 eV of the Fermi level it is lowest (0.27) at the Fermi level."]}, "run_times": {"this_property": ["Our DFT code, r²SCAN single point with density of states (8 atoms, 432 k-points, 2,420-point k-mesh for the density of states): 55 s on 4 vCPUs (AMD EPYC)."]}}